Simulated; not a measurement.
{"formula": "SrAlSn2", "space_group": "P2_1/m", "property": "relaxed structure and formation energy", "method": {"name": "r²SCAN", "program": "dft", "known_error": "On alloys and other crystals with few anions or none in our tests, it missed measured formation enthalpies by 0.05 eV per atom and volumes by 1.5% on average. Its competing phases and elements may have used any of our builds. Put on one zero, their energies agreed within 0.13 meV per atom in nine of ten, but about one magnetic run in fifty ended in another state."}, "notes": ["A learned potential took the relaxation's first steps, and DFT finished it. No distortion of lower symmetry was looked for, except any that an order of spins or orbitals brings, so the crystal may be unstable against one.", "The values with spin–orbit coupling rest on a further run, with no atom moved. All the others leave it out.", "The hull is built from a list of measured and predicted phases of these elements, in the same method. Most of those were relaxed by a learned potential and then loosely by DFT, which in a few left the potential's cell as it was.", "The states at the Fermi level are averaged over about 0.1 eV.", "A label such as Sn1 counts that element's sites, in the structure's order.", "The formation energy is relative to fcc Sr (ferromagnetic in r²SCAN, unlike the real metal; the moments lower that metal by about 8 meV per Sr atom), fcc Al and grey Sn.", "Our list of phases has no other structure of this formula, so none was compared.", "r²SCAN puts grey tin, the reference for Sn, about 0.1 eV per atom too far below white tin, the metal (against the real difference in Mehl et al., arXiv:2010.07168). So a metal's formation energy can be about 0.1 eV too high for each Sn atom, as our fit to measured intermetallics also finds, with a wide scatter. That changes its energy above the hull only where elemental Sn is a competing phase."], "caution": "Some of these results are doubtful; see the notes after them.", "structure": {"cell": {"a": 5.346, "b": 4.667, "c": 9.682, "beta": 105.75}, "sites": [["Sr", "2e", 0.0792, 0.25, 0.2122], ["Al", "2e", 0.3106, 0.25, 0.6431], ["Sn", "2e", 0.567, 0.25, 0.9257], ["Sn", "2e", 0.7498, 0.25, 0.5116]], "relaxed_in": "r²SCAN", "before_relaxation": {"source": "a calculated one from the Alexandria database", "space_group": "P2_1/m", "cell": {"a": 4.801, "b": 5.255, "c": 9.529, "beta": 103.12}, "sites": [["Sr", "2e", 0.0992, 0.25, 0.2048], ["Al", "2e", 0.3024, 0.25, 0.6454], ["Sn", "2e", 0.5113, 0.25, 0.9325], ["Sn", "2e", 0.7314, 0.25, 0.4872]]}}, "values": {"formation_energy_eV_per_atom": -0.382, "energy_above_hull_meV_per_atom": 71, "cohesive_energy_eV_per_atom": 3.36, "band_gap_eV": 0.0, "states_at_fermi_level_per_eV_per_atom": 0.22, "unenhanced_sommerfeld_coefficient_mJ_per_K2_per_mol_of_atoms": 0.51, "density_g_per_cm3": 5.03, "volume_Å3_per_atom": 29.06, "magnetic_order": "none", "formation_energy_with_spin_orbit_eV_per_atom": -0.382, "band_gap_with_spin_orbit_eV": 0.0, "states_at_fermi_level_with_spin_orbit_per_eV_per_atom": 0.21, "dimensions_of_bonding": 3, "is_polar": false, "nearest_neighbours_Å": {"Al–Sn": 2.71, "Sr–Sn": 3.33}, "neighbours": {"Sr": "7 Sn at 3.33 to 3.95 Å and 5 Al (2 at 3.65, 2 at 3.95 and 1 at 4.02 Å) [2 more Sn at 4.08 Å]", "Al": "5 Sn at 2.71 to 2.96 Å and 2 Sr at 3.65 Å", "Sn1": "1 Al at 2.71 Å, 2 Sn at 2.93 Å and 3 Sr (1 at 3.33 and 2 at 3.49 Å) [2 more Sr at 4.08 Å]", "Sn2": "4 Al (2 at 2.74, 1 at 2.92 and 1 at 2.96 Å), 4 Sr (2 at 3.48, 1 at 3.78 and 1 at 3.95 Å) and 4 Sn (2 at 3.51 and 2 at 3.60 Å)"}, "lowest_mixture_of_other_formulas": [{"formula": "SrSn2", "space_group": "P6_3mc", "share_of_atoms": 0.75, "formation_energy_eV_per_atom": -0.604, "structure_is_by_analogy": true}, {"formula": "Al", "share_of_atoms": 0.25}], "energy_above_that_mixture_meV_per_atom": 71}, "notes_on_the_results": {"notes": ["The crystal's relaxation moved far from the starting structure.", "No moments survive from a start with parallel spins."]}, "run_times": {"relaxation_and_ground_state": ["The learned potential PET-MAD, first guess at the structure, which DFT may not use (8 atoms): 10 s on 4 vCPUs (AMD EPYC).", "r²SCAN single point, 3 runs (8 atoms): from 9 s (144 k-points, light settings) to 16 s (48 k-points, spin-polarised) on 4 vCPUs, summing to 40 s.", "r²SCAN single point (8 atoms, 378 k-points): 12 s on 16 vCPUs (AMD EPYC).", "r²SCAN relaxation, 2 runs (8 atoms, 168 k-points): 19 s (7 steps) and 23 s (16 steps) on 16 vCPUs (AMD EPYC).", "r²SCAN single point with band energies (8 atoms, 196 k-points, bands at 274 k-points): 10 s on 16 vCPUs (AMD EPYC).", "r²SCAN single point with density of states (8 atoms, 90 k-points, 720-point k-mesh for the density of states): 11 s on 16 vCPUs (AMD EPYC).", "r²SCAN+SOC single point with density of states (8 atoms, 90 k-points, 720-point k-mesh for the density of states): 31 s on 16 vCPUs (Intel Xeon).", "Together these used 32 vCPU-minutes."]}}